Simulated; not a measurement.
{"formula": "SrZrCu4Al2", "space_group": "P-6m2", "property": "Bader charges", "method": {"name": "r²SCAN, with Bader's analysis of the density", "program": "our DFT code", "known_error": "In our tests on over 100 crystals, our DFT code's and VASP's mean charges of an element differed by 0.01 e in the median, and by about 0.3 e at most, in perchlorates, where our DFT code's match a calculation with all the electrons."}, "notes": ["Sites are numbered by element in the order of the structure's list, and are given only where an element's atoms differ by 0.05 e or more.", "A Bader charge is not an oxidation state: in a salt it's usually smaller, and in an alloy it also counts how the atoms share the space.", "Our own script averages the atoms' charges, and gives any maximum of the density on a bond between two like atoms of a non-metal or metalloid to those atoms.", "Electrons between the atoms, as in an electride, count as an atom's unless the density has a maximum there.", "The remaining notes are on the crystal's structure and ground state.", "r²SCAN can give a metal moments that are too large, or that the real one lacks, and can choose the wrong order."], "caution": "The crystal's structure or ground state is in some doubt; see the notes after the results.", "values": {"mean_charges_e": {"Sr": 1.3, "Zr": 1.48, "Cu": -1.21, "Al": 1.02}, "charges_of_unlike_sites_e": {"Cu1": -1.29, "Cu2": -1.13}, "mean_basin_volumes_Å3": {"Sr": 20.2, "Zr": 14.2, "Cu": 20.8, "Al": 12.7}}, "structure": {"cell": {"a": 4.274, "c": 9.028}, "sites": [["Sr", "1a", 0, 0, 0], ["Zr", "1d", "1/3", "2/3", 0.5], ["Cu", "2g", 0, 0, 0.348], ["Cu", "2h", "1/3", "2/3", 0.2159], ["Al", "2i", "2/3", "1/3", 0.3055]], "relaxed_in": "r²SCAN", "starting_structure": "a calculated one from the Open Quantum Materials Database"}, "ground_state": {"method": "r²SCAN", "program": "our DFT code", "energy_above_hull_meV_per_atom": 79, "magnetic_order": "ferromagnetic", "kind_of_order_is_decided_in_this_method": false}, "notes_on_the_results": {"notes": ["The remaining notes are on the crystal's structure and ground state.", "The magnetic order is undecided, since no order with opposed spins was tried."]}, "run_times": {"this_property": ["Our DFT code, r²SCAN single point with Bader charges (8 atoms, 864 k-points, spin-polarised): 94 s on 4 vCPUs (AMD EPYC)."]}}